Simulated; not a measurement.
{"formula": "C6H3B3F9K3", "space_group": "P-1", "property": "orbital make-up of the electronic states", "method": {"name": "r²SCAN+rVV10, with Löwdin's projections of the states", "program": "our DFT code", "known_error": "In our tests on 61 crystals, our DFT code and VASP agreed within 0.05 eV on a centre and 1 point on a share nine times in ten, but another choice of orbitals often changes a share by 10 to 60% of itself, and typically moves a centre by 0.1 eV, or by 0.3 for an early metal's d and 0.7 for a metal's p."}, "notes": ["Our DFT code projects the states on free atoms' orbitals, made orthogonal by Löwdin's method, and our own script averages over energy, so counts and shares are approximate.", "A shell's centre is the mean energy of the middle 80% of its filled states, over all its element's atoms, and its marks are the means around their 10% and 90% points. Its count includes its share of the bonds, so a formally empty shell has one too.", "What a shell has below the lowest energy that is counted, as in the 2s bands of N, O and F, is left out, so its count can be short.", "Energies are from the valence-band top, and states are counted down to −12 eV, or −17 for K 3p. A shell may have gaps between its marks, so its centre is a mean and needn't be a level. Weight in a distant band can pull a mark far out, and the centre too.", "The shares of the highest filled and the lowest empty state are means over any states that are degenerate with them. Those within 0.3 eV can differ, since a flatter band nearby can outweigh that state.", "The rest of the states lies in shells that aren't named, such as most elements' outer s, or in no orbital, as between the atoms. Most metals' empty p shells aren't projected on, so their neighbours' counts and shares take in part of that weight.", "The remaining notes are on the crystal's structure and ground state.", "The gap in r²SCAN+rVV10 is typically 20 to 30% too narrow, by our tests."], "caution": "The crystal's structure or ground state is in some doubt; see the notes after the results.", "structure": {"cell": {"a": 7.207, "b": 8.777, "c": 11.027, "alpha": 68.32, "beta": 75.05, "gamma": 70.95}, "sites": [["K", "2i", 0.0401, 0.2696, 0.227], ["K", "2i", 0.2623, 0.11, 0.5965], ["K", "2i", 0.285, 0.7943, 0.0437], ["B", "2i", 0.1747, 0.2174, 0.923], ["B", "2i", 0.2022, 0.7995, 0.4394], ["B", "2i", 0.4939, 0.2915, 0.2358], ["C", "2i", 0.344, 0.3028, 0.8257], ["C", "2i", 0.3561, 0.4581, 0.8266], ["C", "2i", 0.3609, 0.6985, 0.3463], ["C", "2i", 0.3594, 0.5411, 0.3429], ["C", "2i", 0.4911, 0.2258, 0.7406], ["C", "2i", 0.5023, 0.5389, 0.7445], ["H", "2i", 0.252, 0.5144, 0.8988], ["H", "2i", 0.2442, 0.4812, 0.4091], ["H", "2i", 0.4967, 0.0982, 0.745], ["F", "2i", 0.0005, 0.3412, 0.9554], ["F", "2i", 0.0643, 0.7073, 0.5281], ["F", "2i", 0.0846, 0.9535, 0.3606], ["F", "2i", 0.1144, 0.1203, 0.8676], ["F", "2i", 0.2352, 0.1042, 0.0458], ["F", "2i", 0.2939, 0.8472, 0.5141], ["F", "2i", 0.309, 0.8113, 0.7906], ["F", "2i", 0.3891, 0.186, 0.3438], ["F", "2i", 0.4027, 0.329, 0.1235]], "relaxed_in": "r²SCAN+rVV10", "starting_structure": "a measured one from the Crystallography Open Database"}, "values": {"filled_shells": {"K 3p": {"electrons_per_atom": 6.0, "centre_eV": -11.54, "lower_mark_eV": -11.6, "upper_mark_eV": -11.5}, "B 2p": {"electrons_per_atom": 1.0, "centre_eV": -5.59, "lower_mark_eV": -7.7, "upper_mark_eV": -1.4}, "C 2p": {"electrons_per_atom": 2.9, "centre_eV": -3.2, "lower_mark_eV": -8.3, "upper_mark_eV": -0.1}, "H 1s": {"electrons_per_atom": 0.7, "centre_eV": -4.72, "lower_mark_eV": -8.8, "upper_mark_eV": -1.7}, "F 2p": {"electrons_per_atom": 5.6, "centre_eV": -4.27, "lower_mark_eV": -6.9, "upper_mark_eV": -2.7}}, "shares_within_0.3_eV_of_the_valence_band_top_percent": {"C 2p": 93, "F 2p": 5, "B 2p": 1, "the rest": 1}, "shares_within_0.3_eV_of_the_conduction_band_bottom_percent": {"C 2p": 85, "B 2p": 5, "F 2p": 2, "the rest": 8}, "shares_of_the_highest_filled_state_percent": {"C 2p": 93, "F 2p": 5, "B 2p": 1, "the rest": 1}, "shares_of_the_lowest_empty_state_percent": {"C 2p": 83, "B 2p": 5, "F 2p": 3, "the rest": 9}}, "ground_state": {"method": "r²SCAN+rVV10", "program": "our DFT code", "energy_above_hull_meV_per_atom": 89, "magnetic_order": "none"}, "notes_on_the_results": {"notes": ["The highest energy at which K 3p holds most of the states is −11.39 eV, and the next band begins 2.00 eV above that.", "The remaining notes are on the crystal's structure and ground state.", "Its volume ends 6% smaller than in the measured structure from which it began."]}, "run_times": {"this_property": ["Our DFT code, r²SCAN+rVV10 single point with density of states (48 atoms, 48 k-points, 378-point k-mesh for the density of states): 2.8 min on 16 vCPUs (AMD EPYC)."]}}